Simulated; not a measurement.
{"formula": "C8H8O3", "space_group": "Cc", "property": "electric field gradients and quadrupole couplings", "method": {"name": "r²SCAN+rVV10", "program": "dft", "known_error": "In our tests on 74 crystals, 83 quadrupole couplings of various elements lay typically 10% from the measured ones, and within 25% four times in five, though small ones can be far off."}, "notes": ["The gradients are for atoms at rest. Vzz is the tensor's principal value of largest size. A coupling is the size of eQVzz/h, for the isotope's tabulated quadrupole moment Q (Stone, IAEA, INDC(NDS)-0833, 2021). A site's number counts its element's sites in the structure's order.", "Our tests had no ²H. Where water or a CH₃, NH₃ or NH₄ group turns, a measured coupling is an average, and can be far smaller.", "The remaining notes are on the crystal's structure and ground state.", "In a crystal of molecules, the gap in r²SCAN+rVV10 was typically 35 to 45% narrower than by G₀W₀ in our tests."], "caution": "Some of these results are doubtful; see the notes after them.", "values": {"sites": {"C1": {"Vzz_1e21_V_per_m2": 2.21, "asymmetry": 0.27}, "C2": {"Vzz_1e21_V_per_m2": 3.56, "asymmetry": 0.11}, "C3": {"Vzz_1e21_V_per_m2": 3.44, "asymmetry": 0.1}, "C4": {"Vzz_1e21_V_per_m2": -1.42, "asymmetry": 0.78}, "C5": {"Vzz_1e21_V_per_m2": -3.5, "asymmetry": 0.92}, "C6": {"Vzz_1e21_V_per_m2": 5.09, "asymmetry": 0.03}, "C7": {"Vzz_1e21_V_per_m2": -3.79, "asymmetry": 0.28}, "C8": {"Vzz_1e21_V_per_m2": 1.91, "asymmetry": 0.33}, "H1": {"Vzz_1e21_V_per_m2": 2.84, "asymmetry": 0.04, "isotope": "2H", "quadrupole_coupling_size_MHz": 0.196, "highest_NQR_line_MHz": 0.149}, "H2": {"Vzz_1e21_V_per_m2": 2.87, "asymmetry": 0.03, "isotope": "2H", "quadrupole_coupling_size_MHz": 0.199, "highest_NQR_line_MHz": 0.151}, "H3": {"Vzz_1e21_V_per_m2": 2.82, "asymmetry": 0.08, "isotope": "2H", "quadrupole_coupling_size_MHz": 0.195, "highest_NQR_line_MHz": 0.15}, "H4": {"Vzz_1e21_V_per_m2": 2.71, "asymmetry": 0.08, "isotope": "2H", "quadrupole_coupling_size_MHz": 0.187, "highest_NQR_line_MHz": 0.144}, "H5": {"Vzz_1e21_V_per_m2": 2.7, "asymmetry": 0.09, "isotope": "2H", "quadrupole_coupling_size_MHz": 0.187, "highest_NQR_line_MHz": 0.144}, "H6": {"Vzz_1e21_V_per_m2": 3.26, "asymmetry": 0.14, "isotope": "2H", "quadrupole_coupling_size_MHz": 0.226, "highest_NQR_line_MHz": 0.177}, "H7": {"Vzz_1e21_V_per_m2": 2.87, "asymmetry": 0.08, "isotope": "2H", "quadrupole_coupling_size_MHz": 0.198, "highest_NQR_line_MHz": 0.153}, "H8": {"Vzz_1e21_V_per_m2": 2.86, "asymmetry": 0.06, "isotope": "2H", "quadrupole_coupling_size_MHz": 0.198, "highest_NQR_line_MHz": 0.151}, "O1": {"Vzz_1e21_V_per_m2": 15.6, "asymmetry": 0.31, "Vzz_axis": "at 34° to its shortest bond (to C)", "isotope": "17O", "quadrupole_coupling_size_MHz": 9.66, "highest_NQR_line_MHz": 2.84}, "O2": {"Vzz_1e21_V_per_m2": -14.5, "asymmetry": 0.3, "Vzz_axis": "at 90° to its shortest bond (to C)", "isotope": "17O", "quadrupole_coupling_size_MHz": 8.96, "highest_NQR_line_MHz": 2.64}, "O3": {"Vzz_1e21_V_per_m2": 14.5, "asymmetry": 0.57, "Vzz_axis": "at 44° to the line to its nearest atom, an H", "isotope": "17O", "quadrupole_coupling_size_MHz": 8.95, "highest_NQR_line_MHz": 2.54}}}, "structure": {"cell": {"a": 16.994, "b": 7.012, "c": 5.984, "beta": 105.63}, "sites": [["C", "4a", 0, 0.1687, 0], ["C", "4a", 0.0142, 0.3292, 0.4357], ["C", "4a", 0.0752, 0.1768, 0.1609], ["C", "4a", 0.0833, 0.2556, 0.3809], ["C", "4a", 0.1635, 0.2503, 0.5499], ["C", "4a", 0.2403, 0.3152, 0.9329], ["C", "4a", 0.431, 0.2602, 0.5571], ["C", "4a", 0.4384, 0.1787, 0.7757], ["H", "4a", 0.0201, 0.3916, 0.6048], ["H", "4a", 0.1289, 0.1205, 0.1193], ["H", "4a", 0.2276, 0.3775, 0.0854], ["H", "4a", 0.2578, 0.1661, 0.965], ["H", "4a", 0.2886, 0.3944, 0.885], ["H", "4a", 0.3139, 0.2296, 0.4549], ["H", "4a", 0.3847, 0.1213, 0.8171], ["H", "4a", 0.4929, 0.3933, 0.3299], ["O", "4a", 0.1645, 0.329, 0.7535], ["O", "4a", 0.2244, 0.1762, 0.5134], ["O", "4a", 0.3593, 0.2723, 0.3944]], "relaxed_in": "r²SCAN+rVV10", "starting_structure": "a measured one from the Crystallography Open Database"}, "ground_state": {"method": "r²SCAN+rVV10", "program": "dft", "energy_above_hull_meV_per_atom": 190, "magnetic_order": "none"}, "notes_on_the_results": {"notes": ["By Löwdin's projections, O1's p orbital along the axis of Vzz holds 1.27 electrons, and the two across it 1.71 each on average; O2's p orbital along the axis of Vzz holds 1.83 electrons, and the two across it 1.49 each on average; O3's p orbital along the axis of Vzz holds 1.34 electrons, and the two across it 1.76 each on average. These counts move charge from anions to cations, so they compare only between sites with like neighbours, and to about 0.03 electron. In our tests such counts followed large changes of a gradient, but not always those of about 10%.", "Where the asymmetry is near 1, Vzz's sign and axis say little.", "The remaining notes are on the crystal's structure and ground state.", "Its volume ends 9% smaller than in the measured structure from which it began. The calculation leaves out thermal and zero-point expansion."]}, "run_times": {"this_property": ["r²SCAN+rVV10 single point with electric field gradients (38 atoms, 120 k-points): 18 s on 16 vCPUs (Intel Xeon).", "r²SCAN+rVV10 single point (38 atoms, 120 k-points): 27 s on 16 vCPUs (Intel Xeon).", "Together these used 12 vCPU-minutes."]}}